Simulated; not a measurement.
{"formula": "Rb3NiPu2O9", "space_group": "P-3m1", "property": "magnetic ground state among collinear orders", "method": {"name": "r²SCAN+U (U = 2.4 eV on Ni)", "program": "dft", "known_error": "On oxides and halides with a U in our tests, it told rightly whether a magnet has a net moment or is an antiferromagnet in 158 of 184, missed measured ordered moments by 0.3 μB on average, and gave an order to 10 of 11 that really have none."}, "notes": ["The moments are spins alone, and a site's is that within a sphere whose radius is about 0.4 of its atom's shortest bond.", "A label such as O1 counts that element's sites, in the structure's order.", "The values with spin–orbit coupling rest on a further run, with no atom moved and the spins started along c. All the others leave it out. A small change in an actinide's spin doesn't show that the coupling matters little.", "A partly filled 5f shell has several states in r²SCAN, and a calculation can end in one that is up to 0.1 eV per atom above the lowest, with another gap and another ranking of the magnetic orders.", "The moments on plutonium are the spins alone, without the orbital moment, which opposes the spin and is usually as large or larger. The real moments on plutonium, and their order, may be quite different, or they may vanish.", "r²SCAN puts the filled 5f levels of plutonium too high and the empty ones too low, so the real gap may be much wider than r²SCAN's, as it was by 1.5 to 2 eV in our tests of three dioxides."], "caution": "Some of these results are doubtful; see the notes after them.", "structure": {"cell": {"a": 5.892, "c": 7.245}, "sites": [["Rb", "1a", 0, 0, 0], ["Rb", "2d", "1/3", "2/3", 0.3396], ["Ni", "1b", 0, 0, 0.5], ["Pu", "2d", "1/3", "2/3", 0.8228], ["O", "3e", 0.5, 0, 0], ["O", "6i", 0.1717, 0.8283, 0.6715]], "relaxed_in": "r²SCAN+U (U = 2.4 eV on Ni)", "starting_structure": "a calculated one from the Alexandria database"}, "values": {"magnetic_order": "ferromagnetic", "kind_of_order_is_decided_in_this_method": true, "net_moment_μB_per_formula_unit": 5.0, "magnetisation_T": 0.27, "site_moments_μB": {"Ni": 1.65, "Pu": {"from": 1.27, "to": 2.17}, "O1": [-0.1, -0.19], "O2": [-0.07, -0.12]}, "with_spin_orbit": {"sizes_of_spin_moments_μB": {"Ni": 1.66, "Pu": {"from": 1.17, "to": 1.93}, "O": {"from": 0.05, "to": 0.15}}, "net_spin_moment_μB_per_formula_unit": 4.79}, "without_it_on_the_same_k_points": {"sizes_of_spin_moments_μB": {"Ni": 1.65, "Pu": {"from": 1.27, "to": 2.17}, "O": {"from": 0.07, "to": 0.19}}, "net_spin_moment_μB_per_formula_unit": 5.0}, "list_of_orders_from_another_structure_or_filling": [{"order": "parallel spins", "energy_meV_per_magnetic_atom": 0}, {"order": "spins opposed in 1/3 of the Ni–Pu pairs at 4.12 Å and 2/3 of the Pu–Pu pairs at 4.25 Å", "energy_meV_per_magnetic_atom": 12.0}, {"order": "spins opposed in 1/6 of the Ni–Pu pairs at 4.12 Å and 1/6 of the Pu–Pu pairs at 4.25 Å", "energy_meV_per_magnetic_atom": 20}, {"order": "Ni opposed to Pu (spins opposed in all of the Ni–Pu pairs at 4.12 Å and none of the Pu–Pu pairs at 4.25 Å)", "energy_meV_per_magnetic_atom": 73}, {"order": "spins opposed in all of the Ni–Pu pairs at 4.12 Å and all of the Pu–Pu pairs at 4.25 Å", "energy_meV_per_magnetic_atom": 103}]}, "ground_state": {"method": "r²SCAN+U", "program": "dft", "energy_above_hull_meV_per_atom": 104}, "notes_on_the_results": {"notes": ["By their coarse meshes of k-points, the list's energies can be several meV off.", "The runs in the list of orders had another structure, spin state or filling of the orbitals than the ground state, so their energies don't measure the coupling of its spins.", "The pairs that O bridges at over 140° are Ni–O–Pu at 4.13 Å (178°); and Pu–O–Pu at 4.26 Å (180°).", "This is the lowest state found from ten collinear starts. The list's distances and energies, per Ni or Pu atom, are from rougher runs with fewer k-points, on the structure to which parallel spins first relaxed. With the two compared states relaxed and with the full k-points, the best other state (spins opposed in 1/6 of the Ni–Pu pairs at 4.12 Å and 1/6 of Pu–Pu at 4.25 Å) lies 7.6 meV per Ni or Pu atom higher. The list leaves out further states, from +21 up.", "Parallel spins gain 23 meV per Ni or Pu atom by a distortion that changes the crystal's symmetry, to which an opposed order led, and the comparison allows for that. Much of that gain may come from another filling of the f orbitals, and not from the atoms' moves.", "A distortion to a lower symmetry strains the crystal by up to 0.4% and shifts atoms by up to 0.09 Å, which is averaged out in the structure that is given. Before that averaging, half of Ni has 6 O at 2.09 to 2.24 Å and half has 6 O at 2.06 to 2.23 Å.", "The electrons with a U may settle in several states, and this is the lowest that a search found in this cell."]}}